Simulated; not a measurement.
{"formula": "MgNi2TeO6", "space_group": "P2_1/c", "property": "electric field gradients and quadrupole couplings", "method": {"name": "r²SCAN+U (U = 2.4 eV on Ni)", "program": "our DFT code", "known_error": "In our tests on 74 crystals, none a known magnet or with a U, 83 quadrupole couplings lay typically 10% from the measured ones, but small ones can be far off, and in four salts with nearly degenerate d orbitals Fe's Mössbauer splittings were mostly 1.6 to 3 times too large."}, "notes": ["The gradients are for atoms at rest. Vzz is the tensor's principal value of largest size. A coupling is the size of eQVzz/h, for the isotope's tabulated quadrupole moment Q (Stone, IAEA, INDC(NDS)-0833, 2021). A site's number counts its element's sites in the structure's order.", "Spin–orbit coupling is left out, which can move the gradients at and beside Te. In our tests it moved some heavy elements' by next to nothing, and Bi's in Bi₂Se₃ by over half.", "The gradient at Ni is less sure than the known error says. In our repeats of gradients over 0.3 × 10²¹ V/m² that passed our other checks, our DFT code's and VASP's sizes differed by over a quarter at 17 of 48 sites of Ni and 12 of 44 of Ir, against 4% of all others.", "The gradients are those of the magnetic state, whose order, uneven filling of the orbitals or slight distortion can give a site a gradient or an asymmetry that the structure's symmetry forbids. Where it makes a site's atoms differ, the largest is given. An NQR line leaves out the hyperfine field of that order, which would split it.", "The remaining notes are on the crystal's structure and ground state.", "In our tests on oxides of divalent Mn or Ni, the gap in r²SCAN with a U was mostly too narrow, by up to 1.8 eV.", "r²SCAN+U can choose the wrong magnetic order, or give one to a crystal that really has none."], "caution": "Some of these results are doubtful; see the notes after them.", "values": {"sites": {"Mg": {"Vzz_1e21_V_per_m2": -3.31, "asymmetry": 0.84, "Vzz_axis": "towards a neighbouring O", "isotope": "25Mg", "quadrupole_coupling_size_MHz": 15.9, "highest_NQR_line_MHz": 4.32}, "Ni": {"Vzz_1e21_V_per_m2": -4.13, "asymmetry": 0.61, "isotope": "61Ni", "quadrupole_coupling_size_MHz": 16.2, "highest_NQR_line_MHz": 8.58}, "Te": {"Vzz_1e21_V_per_m2": 4.5, "asymmetry": 0.82}, "O1": {"Vzz_1e21_V_per_m2": 9.25, "asymmetry": 0.32, "isotope": "17O", "quadrupole_coupling_size_MHz": 5.73, "highest_NQR_line_MHz": 1.69}, "O2": {"Vzz_1e21_V_per_m2": 10.3, "asymmetry": 0.42, "isotope": "17O", "quadrupole_coupling_size_MHz": 6.4, "highest_NQR_line_MHz": 1.86}, "O3": {"Vzz_1e21_V_per_m2": 9.09, "asymmetry": 0.72, "isotope": "17O", "quadrupole_coupling_size_MHz": 5.63, "highest_NQR_line_MHz": 1.56}}}, "structure": {"cell": {"a": 5.149, "b": 5.248, "c": 9.221, "beta": 123.11}, "sites": [["Mg", "2a", 0, 0, 0], ["Ni", "4e", 0.2022, 0.0445, 0.7055], ["Te", "2d", 0.5, 0, 0.5], ["O", "4e", 0.1476, 0.1799, 0.4672], ["O", "4e", 0.2185, 0.7115, 0.3947], ["O", "4e", 0.4111, 0.1039, 0.277]], "relaxed_in": "r²SCAN+U (U = 2.4 eV on Ni)", "starting_structure": "a calculated one from the Alexandria database"}, "ground_state": {"method": "r²SCAN+U", "program": "our DFT code", "energy_above_hull_meV_per_atom": 68, "magnetic_order": "antiferromagnetic"}, "notes_on_the_results": {"notes": ["Where the asymmetry is near 1, Vzz's sign and axis say little.", "The remaining notes are on the crystal's structure and ground state.", "The crystal lies 68 meV per atom above another structure of this formula, one from our own calculations in space group R3."]}, "run_times": {"this_property": ["Our DFT code, r²SCAN+U single point with electric field gradients (20 atoms, 200 k-points, spin-polarised): 60 s on 16 vCPUs (AMD EPYC)."]}}